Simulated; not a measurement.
{"title": "Sc dissolved in TaC", "series": ["Guests in TaC, on the Ta site", "Sc in conducting carbides, on a metal's site"], "method": "Plane-wave PAW DFT in our DFT code, in a neutral periodic cell of the ideal crystal, of fixed size, at 0 K, with no zero-point energy or spin–orbit coupling. The learned potential PET-OMat-S 1.0 proposed starting structures, and gives none of the values. r²SCAN relaxed them with quicker settings: a 2×2×2 k-mesh, a smearing of 0.2 eV, coarser grids, larger cores for a host's late metals, and plane waves that fade out around 390 eV. r²SCAN's energies are single points at those structures, on a 5×5×5 mesh (interpolated from a coarser one) with that cutoff at 390 eV and a search for lower electronic and magnetic states, and are extrapolated from a smearing of 0.1 eV to none. PBEsol, RPBE and optB86b-vdW gave single points on the coarse mesh, with spin only where r²SCAN has moments and with those structures stretched to each one's own lattice, and take r²SCAN's correction for the mesh. Tantalum has 13 valence electrons.", "definitions": "A solution energy is that of putting one guest atom in the crystal, and is positive where that costs energy. The guest comes from hexagonal close-packed Sc. A removed host atom goes to a reservoir at either of two limits. Each is where the host meets that pure element (body-centred cubic Ta; diamond) or, if that comes first, where the other element's vacancies cost nothing. Each method has its own limits, which are named as in r²SCAN. These are outer bounds, which ignore antisites, the host's other compounds and any that the guest would form. A relaxation volume is by how much the defect would swell a free crystal, from the cell's pressure. The strain energy is roughly what that swelling would take off the solution energy, and hasn't been taken off. A route's highest saddle includes the making of any vacancy, and so is its activation energy in equilibrium, along its easiest direction. Routes and sites that aren't listed aren't compared, and may be lower.", "known_errors": "These solution energies haven't been checked against measurements. In compounds, activation energies were on average 51% off the measured ones, and 9 of 10 were too high. That misses our mark for the values. In tests, a final mesh 1.6 times as dense moved 9 solution energies by 0.03 eV on average (0.9% of their size, and 0.06 eV at most). Cells of twice the size moved 15 solution energies by 0.05 eV on average (1.4% of their size, and 0.19 eV at most). VASP in our DFT code's place moved 9 solution energies by 0.01 eV on average (0.3% of their size, and 0.03 eV at most).", "doubts": ["Some of these results are doubtful; see the notes after them."], "host": {"name": "TaC", "structure": "rock salt", "space_group": "Fm-3m (225)", "r²SCAN lattice constants, Å": [4.462, 4.462, 4.462], "r²SCAN bulk modulus, GPa": 336, "supercell": "128 sites, at least 12.62 Å from their images", "formation energy, eV per atom": {"r²SCAN": -0.74, "PBEsol": -0.68, "RPBE": -0.65, "optB86b-vdW": -0.7}, "r²SCAN mean Bader charges, e": {"Ta": 2.01, "C": -2.01}, "r²SCAN chemical potentials, in eV from the pure elements'": {"Ta-rich (where C vacancies cost nothing)": {"Ta": -0.85, "C": -0.63}, "C-rich": {"Ta": -1.48, "C": 0.0}}}, "sites": {"on the Ta site": {"solution energy, eV": {"against pure Ta": {"r²SCAN": -1.26, "PBEsol": -0.97, "RPBE": -0.98, "optB86b-vdW": -1.13}, "Ta-rich (where C vacancies cost nothing)": {"r²SCAN": -2.1, "PBEsol": -1.91, "RPBE": -1.87, "optB86b-vdW": -1.93}, "C-rich": {"r²SCAN": -2.73, "PBEsol": -2.34, "RPBE": -2.28, "optB86b-vdW": -2.52}}, "agreement": "r²SCAN, PBEsol, RPBE and optB86b-vdW put its value against pure Ta from -1.26 to -0.97 eV, a spread of 23% of r²SCAN's value.", "in r²SCAN": {"guest's nearest atoms' distances, Å": {"C": [2.26, 2.26, 2.26, 2.26, 2.27, 2.27]}, "guest's Bader charge, e": 1.7, "guest's Bader volume, Å³": 8.4, "guest's moment, μB": 0.0, "relaxation volume, Å³": 1.3, "those distances in the perfect crystal, Å": {"C": [2.23, 2.23, 2.23, 2.23, 2.23, 2.23]}, "guest's distance from the site, Å": 0.0, "largest move of a host atom, Å": 0.03, "strain energy of the fixed cell, eV": 0.0, "atoms around the guest (x y z from it, Å)": "C 0.00 0.00 -2.26; C 0.00 -2.26 0.00; C 0.00 0.00 2.26; C -2.26 0.00 0.00; C 2.27 0.00 0.00; C 0.00 2.27 0.00; Ta 0.00 2.23 2.22; Ta 2.23 0.00 2.23; Ta -2.23 0.00 -2.23; Ta 0.00 -2.23 -2.23; Ta 2.23 2.23 0.00; Ta -2.23 -2.23 0.00; Ta 0.00 2.23 -2.23; Ta 2.23 0.00 -2.23; Ta 2.23 -2.23 0.00; Ta -2.23 0.00 2.23; Ta -2.23 2.23 0.00; Ta 0.00 -2.23 2.23"}}}, "compared": {"Ta-rich (where C vacancies cost nothing)": {"each route's highest saddle over the guest on its lowest site, eV": {"by Ta vacancies": {"r²SCAN": 8.3, "PBEsol": 9.21, "RPBE": 8.01, "optB86b-vdW": 8.85}}}, "C-rich": {"each route's highest saddle over the guest on its lowest site, eV": {"by Ta vacancies": {"r²SCAN": 7.67, "PBEsol": 8.78, "RPBE": 7.59, "optB86b-vdW": 8.26}}}}, "notes_on_the_results": {"doubts": ["The route by Ta vacancies has doubts, which its own record lists."]}, "run_times": ["r²SCAN relaxation of the perfect supercell, in our DFT code (128 atoms): 65 s on 16 vCPUs (AMD EPYC).", "r²SCAN single points at the full cutoff, on the fine mesh with a search for lower electronic states, and on the coarse mesh, in our DFT code (128 atoms): 639 s on 16 vCPUs (AMD EPYC).", "single points in PBEsol, RPBE, optB86b-vdW, in our DFT code (128 atoms): 100 s on 8 vCPUs (AMD EPYC).", "relaxations of a reference crystal or molecule in each functional, in our DFT code, 8 runs (1 to 8 atoms): 4 to 12 s each on 8 vCPUs (AMD EPYC).", "a search for single sites' forms with the learned potential PET-OMat-S 1.0, which only proposes structures (128 atoms): 75 s on 4 vCPUs (AMD EPYC).", "r²SCAN relaxations of one site, in our DFT code (128 atoms): 113 s on 8 vCPUs (Intel Xeon 6975P-C).", "r²SCAN single points at the full cutoff, on the fine mesh with a search for lower electronic states, and on the coarse mesh, in our DFT code (128 atoms): 28 s on one H100.", "single points in PBEsol, RPBE, optB86b-vdW, in our DFT code (128 atoms): 15 s on one H100."]}